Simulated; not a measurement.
{"formula": "Ti2Fe2Ir2GaAl", "space_group": "P-4m2", "property": "orbital make-up of the electronic states", "method": {"name": "r²SCAN, with Löwdin's projections of the states", "program": "our DFT code", "known_error": "In our tests on 61 crystals, our DFT code and VASP agreed within 0.05 eV on a centre and 1 point on a share nine times in ten, but another choice of orbitals often changes a share by 10 to 60% of itself, and typically moves a centre by 0.1 eV, or by 0.3 for an early metal's d and 0.7 for a metal's p."}, "notes": ["Our DFT code projects the states on free atoms' orbitals, made orthogonal by Löwdin's method, and our own script averages over energy, so counts and shares are approximate.", "A shell's centre is the mean energy of the middle 80% of its filled states, over all its element's atoms, and its marks are the means around their 10% and 90% points. Its count includes its share of the bonds, so a formally empty shell has one too.", "Energies are from the valence-band top, and states are counted down to −12 eV, or −17 for Ti 3d, Ga 4s, Ga 4p and Al 3p. A shell may have gaps between its marks, so its centre is a mean and needn't be a level. Weight in a distant band can pull a mark far out, and the centre too.", "The shares of the highest filled and the lowest empty state are means over any states that are degenerate with them. Those within 0.3 eV can differ, since a flatter band nearby can outweigh that state.", "The rest of the states lies in shells that aren't named, such as most elements' outer s, or in no orbital, as between the atoms. Most metals' empty p shells aren't projected on, so their neighbours' counts and shares take in part of that weight.", "These states are calculated without spin–orbit coupling, which would split Ir 5d.", "The remaining notes are on the crystal's structure and ground state.", "r²SCAN puts the magnetic metals Cr, Fe and Co too low in energy beside many of their compounds, so one that has been made can seem unstable, most of all where that element is among its competing phases.", "In an intermetallic compound, boride, carbide or silicide of a transition metal, the gap in r²SCAN can be too wide as well as too narrow."], "structure": {"cell": {"a": 4.207, "c": 5.952}, "sites": [["Ti", "1a", 0, 0, 0], ["Ti", "1c", 0.5, 0.5, 0.5], ["Fe", "2g", 0, 0.5, 0.2507], ["Ir", "2g", 0, 0.5, 0.7473], ["Ga", "1b", 0.5, 0.5, 0], ["Al", "1d", 0, 0, 0.5]], "relaxed_in": "r²SCAN", "starting_structure": "a calculated one from the Open Quantum Materials Database"}, "values": {"filled_shells": {"Ti 3d": {"electrons_per_atom": 2.9, "centre_eV": -2.91, "lower_mark_eV": -5.7, "upper_mark_eV": -1.2}, "Fe 3d": {"electrons_per_atom": 7.0, "centre_eV": -1.66, "lower_mark_eV": -3.7, "upper_mark_eV": -1.0}, "Ir 5d": {"electrons_per_atom": 8.0, "centre_eV": -3.88, "lower_mark_eV": -5.6, "upper_mark_eV": -1.9}, "Ga 4s": {"electrons_per_atom": 1.2, "centre_eV": -8.03, "lower_mark_eV": -9.7, "upper_mark_eV": -2.9}, "Ga 4p": {"electrons_per_atom": 2.6, "centre_eV": -4.16, "lower_mark_eV": -6.6, "upper_mark_eV": -1.5}, "Al 3p": {"electrons_per_atom": 2.5, "centre_eV": -4.04, "lower_mark_eV": -6.5, "upper_mark_eV": -1.4}}, "shares_within_0.3_eV_of_the_valence_band_top_percent": {"Fe 3d": 42, "Ti 3d": 32, "Ir 5d": 15, "Al 3p": 1, "Ga 4p": 1, "the rest": 9}, "shares_within_0.3_eV_of_the_conduction_band_bottom_percent": {"Fe 3d": 64, "Ir 5d": 20, "Ti 3d": 11, "Ga 4p": 2, "Al 3p": 2, "the rest": 2}, "shares_of_the_highest_filled_state_percent": {"Ti 3d": 41, "Fe 3d": 35, "Ir 5d": 14, "the rest": 11}, "shares_of_the_lowest_empty_state_percent": {"Fe 3d": 76, "Ir 5d": 24}}, "ground_state": {"method": "r²SCAN", "program": "our DFT code", "energy_above_hull_meV_per_atom": 23, "magnetic_order": "none"}, "run_times": {"this_property": ["Our DFT code, r²SCAN single point with density of states (8 atoms, 245 k-points, 1,690-point k-mesh for the density of states): 55 s on 4 vCPUs (AMD EPYC)."]}}